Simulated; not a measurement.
{"step": "Si–H → bare Si + H in a nearby bond", "site": "a dangling bond on Si, backed by two Si and one Ge (a model of the Pb1 centre)", "place": "1.0 Å into the Si₀.₇₅Ge₀.₂₅ from interface 1, strained Si₀.₇₅Ge₀.₂₅(001) under SiO₂", "stack": "SiO₂ on strained Si₀.₇₅Ge₀.₂₅(001)", "series": ["H that leaves one passivated site, to end in a nearby bond (at H109, a dangling bond on Si, backed by two Si and one Ge (a model of the Pb1 centre)) in a stack of SiO₂ on strained Si₀.₇₅Ge₀.₂₅(001), by the charge", "the step X–H → bare X + H in a nearby bond (X is the site's own atom), at the dangling bonds in a stack of SiO₂ on strained Si₀.₇₅Ge₀.₂₅(001)", "X–H → bare X + H in a nearby bond (X is the site's own atom), at the dangling bond that H109 leaves in a stack of SiO₂ on Si(001) (model 3), and in stacks of the same bonding, by the channel's share of Ge"], "model": "The clean cell has 208 atoms and is 10.9 × 10.9 Å in the plane. It repeats 18 Å of Si₀.₇₅Ge₀.₂₅ and 12 Å of amorphous SiO₂, with no vacuum. In the plane the Si₀.₇₅Ge₀.₂₅ has r²SCAN's lattice constant of Si (a = 5.444 Å). The alloy is ordered, but its atoms that bond to the film's anions are all Si, and so are those that bear H. Its band edges are those of a 16-atom cell of another order, which in r²SCAN lay within 0.06 eV (about 10% of the gap) of the mean of six random 64-atom ones. The film is one small, fully bonded network of about 2.2 g/cm³, which stands in for the glass. The channel's atoms with one, two and three bonds to O number 2, 5 and 2 at interface 1, and 2, 5 and 0 at interface 2. The cell has the bonds of a model of SiO₂ on Si(001). That is one of 48 networks that were annealed by switching bonds under a model of springs, with six H atoms on chosen sorts of site. The learned potential PET-MAD relaxed the lowest, and r²SCAN chose among eight for a low energy, a clean gap, a small field in the channel and a usual density. The cell was aged until 47 anneals and pushes with PET-MAD proposed nothing that r²SCAN put 0.01 eV lower. r²SCAN then relaxed its atoms and its period. A real interface has many local structures, and this is only one. The disorder of so small a cell leaves a built-in field of about 0.5 V/nm in the film, in HSE06, which shifts its levels with depth. The alloy's order has two planes of pure Si and two of half Ge in turn, which a trend with depth will follow. The three planes beside interface 2 have no Ge.", "method": "Plane-wave PAW DFT in our DFT code, with waves that fade out about a cutoff of 510 eV and end at 561, the one k-point (¼, ¼, ¼) and 0.01 eV of Gaussian smearing. A model of springs sketched routes for this step, with its possible partners and the sides from which they meet. A learned potential followed those, and proposed 4 routes. The meta-GGA r²SCAN took a single point at each one's top, and relaxed the ends of each, with all atoms free in a fixed lattice. It ran a climbing-image nudged elastic band of five inner images on 3 of them, and the one with about the lowest top is given, with a preference for the named bonds and for low ends. The screened hybrid HSE06 then relaxed that route's ends and band again. The values in the double range-separated hybrid HISS are single points on HSE06's structures. The values in the GGA RPBE are single points on r²SCAN's structures. The periodic images of each stage's fitted dipole are removed by this study's own model of layered dielectrics. Every functional's start, top and end were solved with a search for lower electronic states. This is one step at one site of one model, and another mechanism can be lower. The energies have no vibrations, tunnelling or temperature.", "known_errors": "Against 10 measured activation energies of H₂'s reaction with dangling bonds and of the H's loss, with zero-point terms, HSE06 was 0.35 eV off on average (16% of their size). That missed our marks, but beat predicting no change between like cases. The others' mean misses were: HISS 0.36 eV (17%), r²SCAN 0.39 eV (18%). At the Si and Ge of a channel, its barriers counted from H₂ in the gas were on average 0.33 eV too low (21%), and its energies to free an H atom 0.48 eV too high (18%). Some of the measured barriers count from H₂ dissolved in the oxide, which could move that first error by 0.1 eV (6%) either way. Those are all in Si, SiGe, SiC or SiO₂, and no other material's, passivant's or step's energy was checked. In 162 cases drawn at random, a wider search from another seed found a top over 0.1 eV lower in r²SCAN for 11, by up to 1.05 eV (65% of its barrier). In 124 cases, VASP's r²SCAN barrier on the same structures differed by 0.01 eV on average (0.9%).", "conventions": "The reaction energy is the end's less the start's. Each is this route's own local minimum, with the reactants or the products side by side, and their lowest form can lie well under it. Atoms keep their numbers in the clean stack, but for added ones and the site's own H, which follow those, and z runs across the layers. Each near atom is given in one periodic image, so a bond may cross the cell's edge. An IAO charge is an atom's charge in our DFT code's intrinsic atomic orbitals.", "bonds_in_HSE06": {"broken": ["Si94–Si101", "Si102–H209"], "formed": ["Si94–H209", "Si101–H209"]}, "barrier_eV": {"HSE06": 2.67, "HISS": 2.94, "r²SCAN": 2.59, "RPBE": 2.42}, "reverse_barrier_eV": {"HSE06": 0.63, "HISS": 0.74, "r²SCAN": 0.62, "RPBE": 0.54}, "reaction_energy_eV": {"HSE06": 2.04, "HISS": 2.2, "r²SCAN": 1.98, "RPBE": 1.89}, "agreement_of_the_functionals": {"spread_of_the_barrier": "0.52 eV, or 19% of HSE06's barrier", "all_give_the_reaction_energy_one_sign": true}, "paths": {"HSE06": {"distance_along_it_angstrom": [0.0, 0.85, 1.72, 2.58, 3.41, 4.1, 4.28], "uncorrected_energy_eV": [0.0, 0.26, 1.53, 2.67, 2.24, 2.04, 2.04], "lengths_angstrom": {"Si94–Si101": [2.34, 2.35, 2.39, 2.66, 3.09, 3.11, 3.08], "Si94–H209": [3.21, 2.81, 2.03, 1.57, 1.59, 1.63, 1.63], "Si101–H209": [3.85, 3.18, 2.42, 1.81, 1.56, 1.57, 1.57], "Si102–H209": [1.47, 1.47, 1.5, 2.03, 2.73, 3.17, 3.22]}}, "r²SCAN": {"distance_along_it_angstrom": [0.0, 0.67, 1.31, 2.04, 2.68, 3.55, 4.31], "uncorrected_energy_eV": [0.0, 0.13, 0.71, 1.93, 2.59, 2.15, 1.98], "lengths_angstrom": {"Si94–Si101": [2.34, 2.34, 2.36, 2.42, 2.68, 3.12, 3.09], "Si94–H209": [3.22, 2.95, 2.45, 1.82, 1.57, 1.59, 1.63], "Si101–H209": [3.86, 3.39, 2.79, 2.26, 1.79, 1.56, 1.58], "Si102–H209": [1.47, 1.47, 1.47, 1.57, 2.07, 2.79, 3.21]}}}, "hydrogen's_vibrations_in_r²SCAN": {"moving_atoms_with_all_others_held": ["H209"], "harmonic_modes_per_cm": {"start": [601, 660, 2256], "top": ["484i", 669, 1838], "end": [660, 844, 1983]}, "zero_point_energy_to_add_eV": {"barrier": {"H": -0.063, "D": -0.044}, "reverse_barrier": {"H": -0.061, "D": -0.043}, "reaction_energy": {"H": -0.002, "D": -0.001}}}, "rates": {"about": "Estimates as (kT/h) exp(−barrier/kT), with any zero-point term above, and with no entropy or tunnelling. They are for atoms that already lie as at that end, so the supply of a reactant isn't in them. A barrier under 0.15 eV has none, nor has a path with no top between its ends, or an end that is held or that lies over a dip. The isotope ratio is from the harmonic partition functions of the modes above. An error of 0.1 eV is a factor of 18 at 125 °C, and of 6 at 400 °C.", "forward at 125 °C": {"log10_per_second": {"HSE06": -20.1, "HISS": -23.5, "r²SCAN": -19.1, "RPBE": -16.9}, "spread_in_decades": 6.6, "rate_over_that_with_D_for_every_moving_H": 1.9}, "forward at 400 °C": {"log10_per_second": {"HSE06": -6.4, "HISS": -8.4, "r²SCAN": -5.8, "RPBE": -4.5}, "spread_in_decades": 3.9, "rate_over_that_with_D_for_every_moving_H": 1.6}, "reverse at 125 °C": {"log10_per_second": {"HSE06": 5.7, "HISS": 4.3, "r²SCAN": 5.8, "RPBE": 6.9}, "spread_in_decades": 2.6, "rate_over_that_with_D_for_every_moving_H": 1.8}, "reverse at 400 °C": {"log10_per_second": {"HSE06": 8.9, "HISS": 8.1, "r²SCAN": 9.0, "RPBE": 9.6}, "spread_in_decades": 1.5, "rate_over_that_with_D_for_every_moving_H": 1.6}}, "electrons_in_HSE06": {"gap of Si₀.₇₅Ge₀.₂₅, eV": 0.91, "start": {"iao_charges": {"H209": -0.06, "Si102": 0.02, "Si94": -0.12, "Si101": 1.1}}, "top": {"iao_charges": {"H209": 0.01, "Si102": -0.32, "Si94": 0.09, "Si101": 1.15}, "localised orbitals over the valence edge of Si₀.₇₅Ge₀.₂₅": [{"eV": -0.18, "spin": "both", "filling": 1.0, "largest_shares": {"Si102": 0.33, "Ge91": 0.06, "Si81": 0.05}}]}, "end": {"iao_charges": {"H209": -0.17, "Si102": -0.33, "Si94": 0.18, "Si101": 1.3}, "localised orbitals over the valence edge of Si₀.₇₅Ge₀.₂₅": [{"eV": -0.22, "spin": "both", "filling": 1.0, "largest_shares": {"Si102": 0.3, "Si94": 0.05, "Si81": 0.05, "Si97": 0.05}}]}}, "ends_in_HSE06": {"start": [{"atom": "H209", "bonds_angstrom": {"Si102": 1.473}}, {"atom": "Si102", "bonds_angstrom": {"H209": 1.473, "Si97": 2.331, "Si94": 2.335, "Ge91": 2.365}, "bond_angles_degrees": [101.3, 109.0, 109.3, 111.2, 112.5, 112.9]}, {"atom": "Si94", "bonds_angstrom": {"Si102": 2.335, "Si86": 2.336, "Si101": 2.339, "Si85": 2.361}, "bond_angles_degrees": [101.2, 104.9, 105.0, 111.9, 116.1, 116.2]}, {"atom": "Si101", "bonds_angstrom": {"O171": 1.63, "O144": 1.642, "Si94": 2.339, "Ge93": 2.408}, "bond_angles_degrees": [106.8, 107.4, 108.0, 109.1, 109.4, 116.2]}], "end": [{"atom": "H209", "bonds_angstrom": {"Si101": 1.575, "Si94": 1.632}, "bond_angles_degrees": [147.7]}, {"atom": "Si102", "bonds_angstrom": {"Si94": 2.3, "Si97": 2.348, "Ge91": 2.411}, "bond_angles_degrees": [91.2, 98.3, 98.6]}, {"atom": "Si94", "bonds_angstrom": {"H209": 1.632, "Si102": 2.3, "Si86": 2.325, "Si85": 2.365}, "bond_angles_degrees": [90.2, 94.3, 108.8, 112.5, 120.3, 121.2]}, {"atom": "Si101", "bonds_angstrom": {"H209": 1.575, "O171": 1.603, "O144": 1.609, "Ge93": 2.386}, "bond_angles_degrees": [91.2, 100.1, 106.9, 112.9, 113.8, 125.8]}]}, "near_atoms_in_HSE06_angstrom": {"start": {"H209": [1.22, 1.45, 1.22], "Si94": [-0.03, 0.09, -1.41], "Si101": [-1.1, -1.39, 0.05], "Si102": [1.67, 1.07, -0.13], "O171": [-1.59, -0.53, 1.34], "O144": [-0.04, -2.54, 0.54], "O152": [-0.86, 1.93, 2.07], "Si123": [-2.08, 0.86, 2.01], "Si97": [3.29, -0.54, 0.36], "Si85": [-1.43, 1.58, -2.59], "Si86": [1.21, -1.27, -2.84], "O197": [2.79, -1.29, 1.7], "Si104": [1.0, -3.69, -0.01], "O107": [3.54, -1.68, -0.76], "Ge93": [-2.82, -2.53, -1.19], "Ge91": [2.69, 2.86, -1.29], "Si125": [-0.39, 3.47, 2.3], "Si138": [2.51, -1.28, 3.28], "O191": [1.19, 3.87, 2.11], "O108": [4.79, 0.07, 0.35], "Si73": [2.64, 0.16, -4.05], "Si77": [-2.87, 0.23, -3.93], "Si80": [-0.07, 2.88, -3.99], "O177": [3.15, 0.08, 3.84], "O174": [-2.48, -3.58, 2.38], "Si81": [4.04, 1.5, -2.69]}, "top, those over 0.1 Å from the start": {"H209": [0.0, 0.0, 0.0], "Si94": [0.2, 0.24, -1.54], "Si102": [1.56, 1.29, 0.13], "Si97": [3.16, -0.42, 0.35], "O107": [3.48, -1.57, -0.77], "O108": [4.69, 0.17, 0.35]}, "end, those over 0.1 Å from the start": {"H209": [-0.86, -0.63, -0.92], "Si94": [0.29, 0.36, -1.52], "Si101": [-1.3, -1.61, 0.23], "Si102": [1.5, 1.24, 0.22], "Si97": [3.16, -0.41, 0.36], "O107": [3.46, -1.55, -0.78], "Ge93": [-2.92, -2.63, -1.19], "Ge91": [2.63, 2.77, -1.26], "O108": [4.7, 0.17, 0.35]}}, "other_routes_in_r²SCAN": ["Its top lies 0.07 eV over the given one's.", "Its top lies 0.16 eV over the given one's."], "run_times": ["r²SCAN relaxation in our DFT code (208 atoms): 37 s on 16 vCPUs (AMD EPYC).", "r²SCAN single point with a search for lower states in our DFT code, 4 runs (208 atoms): 84 to 128 s each on 16 vCPUs (AMD EPYC).", "sketches of the reaction's routes from a model of springs: 3 s on 2 vCPUs (AMD EPYC).", "searches for saddles and their ends with a learned potential, and not DFT (208 atoms): 23 s on one shared H100.", "r²SCAN single point in our DFT code, 4 runs (208 atoms): 28 to 33 s each on 16 vCPUs (AMD EPYC).", "r²SCAN relaxation of a reaction's end in our DFT code, 8 runs (208 atoms): 45 to 152 s each on 16 vCPUs (AMD EPYC, Intel Xeon).", "r²SCAN elastic band in our DFT code, 3 runs (208 atoms): 464 to 1,086 s each on 16 vCPUs (AMD EPYC).", "HSE06 relaxation in our DFT code (208 atoms): 221 s on 16 vCPUs (AMD EPYC).", "HSE06 single point with a search for lower states in our DFT code (208 atoms): 34 s on one H100.", "HSE06 relaxation of a reaction's end in our DFT code, 2 runs (208 atoms): 11 to 15 s each on one H200.", "HSE06 elastic band in our DFT code (208 atoms): 1,357 s on 32 vCPUs (AMD EPYC).", "HSE06 single point with a search for lower states in our DFT code, 3 runs (208 atoms): 372 to 592 s each on 32 vCPUs (AMD EPYC, Intel Xeon).", "HISS single point with a search for lower states in our DFT code, 3 runs (208 atoms): 746 to 998 s each on 32 vCPUs (Intel Xeon).", "HISS single point with a search for lower states in our DFT code (208 atoms): 58 s on one H200.", "RPBE single point with a search for lower states in our DFT code, 4 runs (208 atoms): 51 to 140 s each on 16 vCPUs (AMD EPYC, Intel Xeon).", "r²SCAN displacements of hydrogen in our DFT code, 3 runs (208 atoms): 128 to 156 s each on 16 vCPUs (AMD EPYC, Intel Xeon)."]}